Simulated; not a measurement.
{"formula": "CoCrS3", "space_group": "P2_1/m", "property": "lattice thermal conductivity", "of": {"temperature_K": 600}, "method": {"name": "the phonons' Boltzmann equation with three-phonon, four-phonon and isotope scattering but none by spins, and wave-like tunnelling between branches, on forces from r²SCAN", "program": "The DFT code, phono3py 4.13 and FourPhonon 1.3, with our own scripts for the force constants", "known_error": "In our test of r²SCAN near 300 K on 44 crystals that are bonded in three dimensions, it lay typically 13% above single crystals' measured values and 50% above polycrystals', and one in ten was off by a factor of 2. None of those was a metal or a magnet, or held hydrogen."}, "notes": ["The crystal is taken as perfectly ordered, and any mixing of its elements on one kind of site, as in a solid solution, would usually lower the conductivity, and greatly if their masses differ widely.", "The conductivity is a mean over directions, for the perfect lattice as it is at 0 K, whether or not that survives to this temperature.", "The force constants were fitted to the forces in 142 randomly displaced supercells, without the long-range forces of Born charges, for which the crystal's gap in r²SCAN is too narrow.", "The forces are those of the ferromagnetic state that was calculated, at 0 K. Heat that the spins carry is left out, and so is their scattering of phonons. That scattering would lower the lattice's part, above all where the spins are disordered. In our test at 300 K, MnF₂, MnO and MnTe, and NiO and Fe₂O₃ with a U, came out at 0.7 to 1.4 times their measured conductivities, but Cr₂O₃ at 3.4 times.", "The strongest bonds set the cubic forces' share, which says little of a loosely held atom.", "The carriers' medians are weighted by the heat that each mode carries, and that of the free path needn't be the product of the other two. These medians follow whichever modes still carry the heat, so more scattering can raise them.", "The carriers' speed along a direction is only its part that way, and the figures that name no direction are of the mean.", "Branches are counted from the lowest at each wavevector.", "The phonons' mesh has 945 wavevectors, and a listed mode's share of the heat is that of all its equivalent wavevectors together. The modes nearest Γ also stand for the longer waves that the mesh misses, so their shares, and those of the lowest frequencies, depend on the mesh.", "Tunnelling between branches is in the conductivity, and is left out of the shares of the heat and of the medians.", "An element's sites are numbered in the order in which the structure lists them.", "The heat capacity and the diffusivity too are the vibrations' alone.", "Wavevectors q are in the reciprocal axes of the conventional cell.", "The remaining notes are on the crystal's structure and ground state.", "r²SCAN can choose the wrong magnetic order, or give one to a crystal that really has none."], "caution": "The crystal's structure or ground state is in some doubt; see the notes after the results.", "values": {"conductivity_W_per_m_K": 5.6, "conductivity_by_axis_W_per_m_K": {"a": 4.5, "b": 8.8, "c": 3.2}, "principal_conductivities_W_per_m_K": [3.1, 4.8, 8.8], "isotopically_pure_conductivity_W_per_m_K": 5.6, "conductivity_in_100_nm_grains_W_per_m_K": 4.1, "conductivity_by_axis_within_one_100_nm_grain_W_per_m_K": {"a": 3.0, "b": 7.0, "c": 2.1}, "frequency_below_which_heat_is_carried_in_100_nm_grains_cm-1": {"50%": 96, "90%": 198}, "percent_of_heat_by_the_lowest_three_branches_in_100_nm_grains": 66, "lattice_thermal_diffusivity_mm2_per_s": 2.3, "isochoric_heat_capacity_MJ_per_m3_K": 2.45, "heat_carriers": {"median_free_path_nm": 22, "median_speed_km_per_s": 3.1, "median_lifetime_ps": 6.3, "percent_of_heat_capacity_that_carries_half_the_heat": 1.4}, "heat_carriers_along_the_best_direction": {"median_speed_km_per_s": 2.5, "median_lifetime_ps": 4.2, "percent_of_heat_capacity_that_carries_half_the_heat": 2.0}, "heat_carriers_along_the_worst_direction": {"median_speed_km_per_s": 2.1, "median_lifetime_ps": 11, "percent_of_heat_capacity_that_carries_half_the_heat": 0.31}, "frequency_below_which_heat_is_carried_cm-1": {"50%": 76, "90%": 184}, "percent_of_heat_by_frequency_cm-1": {"0 to 25": 6, "25 to 50": 22, "50 to 75": 21, "75 to 100": 14, "100 to 125": 11, "125 to 150": 8, "150 to 175": 6, "175 to 200": 5, "200 to 225": 3, "over 225": 4}, "percent_of_heat_by_branch": {"1": 25, "2": 23, "3": 27, "4": 5, "5": 5, "6": 3, "7 to 30": 14}, "modes_that_carry_the_most_heat": [{"branch": 3, "at": "q = (0, 1/15, 0)", "equivalent_wavevectors": 2, "frequency_cm-1": 45, "speed_km_per_s": 6.7, "lifetime_ps": 27, "percent_of_heat": 2.5}, {"branch": 3, "at": "q = (1/9, 0, 0)", "equivalent_wavevectors": 2, "frequency_cm-1": 39, "speed_km_per_s": 5.8, "lifetime_ps": 36, "percent_of_heat": 2.3}, {"branch": 3, "at": "q = (0, 0, 1/7)", "equivalent_wavevectors": 2, "frequency_cm-1": 31, "speed_km_per_s": 5.7, "lifetime_ps": 44, "percent_of_heat": 2.3}, {"branch": 3, "at": "q = (1/9, 1/15, 0)", "equivalent_wavevectors": 4, "frequency_cm-1": 59, "speed_km_per_s": 6.2, "lifetime_ps": 14, "percent_of_heat": 1.8}, {"branch": 1, "at": "q = (1/9, 0, −1/7)", "equivalent_wavevectors": 2, "frequency_cm-1": 20, "speed_km_per_s": 3.0, "lifetime_ps": 90, "percent_of_heat": 1.5}, {"branch": 3, "at": "q = (1/9, 0, −1/7)", "equivalent_wavevectors": 2, "frequency_cm-1": 40, "speed_km_per_s": 5.5, "lifetime_ps": 25, "percent_of_heat": 1.4}, {"branch": 2, "at": "q = (0, 1/15, 1/7)", "equivalent_wavevectors": 4, "frequency_cm-1": 32, "speed_km_per_s": 3.6, "lifetime_ps": 31, "percent_of_heat": 1.3}, {"branch": 2, "at": "q = (1/9, 1/15, 0)", "equivalent_wavevectors": 4, "frequency_cm-1": 35, "speed_km_per_s": 3.7, "lifetime_ps": 28, "percent_of_heat": 1.3}], "heat_capacity_weighted_anharmonic_linewidth_percent_of_frequency": 1.7, "cubic_forces_at_classical_thermal_displacements_percent_of_harmonic": 22, "four_phonon_percent_of_heat_carrying_phonons_scattering": 6, "tunnelling_percent_of_conductivity": 4}, "structure": {"cell": {"a": 5.876, "b": 3.365, "c": 8.476, "beta": 103.63}, "sites": [["Co", "2e", 0.2352, 0.25, 0.4884], ["Cr", "2e", 0.3565, 0.25, 0.8368], ["S", "2e", 0.5393, 0.25, 0.3567], ["S", "2e", 0.7367, 0.25, 0.0016], ["S", "2e", 0.9747, 0.25, 0.6422]], "relaxed_in": "r²SCAN", "starting_structure": "a calculated one from the Alexandria database"}, "ground_state": {"method": "r²SCAN", "program": "dft", "energy_above_hull_meV_per_atom": 66, "magnetic_order": "ferromagnetic", "kind_of_order_is_decided_in_this_method": false}, "notes_on_the_results": {"notes": ["The direction of the lowest principal value lies 13° from c.", "The conductivity would be 8% higher without four-phonon scattering, and 2% lower in the relaxation-time approximation.", "Our own correction for the longest sound waves, which phono3py's mesh samples poorly, gives 11% of the conductivity.", "The grains' walls are taken to scatter every phonon. The conductivity in grains includes 0.20 W/(m K) of tunnelling, which was calculated again with the walls' scattering added to the modes' widths. The values by axis within one grain include tunnelling.", "Tunnelling isn't calculated again for the mean values without four-phonon scattering and with one isotope of each element, but is held at 0.20 W/(m K).", "By the fitted force constants, the lowest optical mode at Γ is 107 cm⁻¹, moving the atoms mostly along b, with 36% of its kinetic energy on S (22% on S2 and 12% on S3), 34% on Cr and 29% on Co; and the lowest mode of the waves that double the cell, at q = (0, 0, 1/2), is 41 cm⁻¹, moving the atoms mostly along a, with 46% of its kinetic energy on S (22% on S3 and 19% on S1), 41% on Co and 13% on Cr. A mode can be low because its atoms are heavy, so these shares needn't show which atom is held most loosely.", "A separate calculation of its harmonic spectrum, by frozen waves, found no imaginary mode at its own wavevectors.", "The remaining notes are on the crystal's structure and ground state.", "The magnetic order is undecided, since the lowest states are too close to rank with confidence.", "The gap depends on the order: in r²SCAN and on the same k-points, another state, with opposed spins and no net moment, has a gap that is 0.27 eV wider.", "Calculated moments can open a gap as narrow as this crystal's in one that is really a metal, as r²SCAN's do in TaSe₂, though a real gap may also be wider."]}, "run_times": {"this_property": ["Drawing of randomly displaced supercells: 1 s on 4 vCPUs (AMD EPYC).", "r²SCAN single point, 146 runs (spin-polarised): from 29 s (30 atoms, 36 k-points) to 4.4 min (50 atoms, 32 k-points) on 16 vCPUs, summing to 3.5 h.", "phono3py and FourPhonon, phonon Boltzmann transport with three-phonon scattering and randomly sampled four-phonon processes, after a fit of force constants to given forces (10 atoms, 945 three-phonon q-points): 4.8 min on 16 vCPUs (AMD EPYC).", "Together these used 57 vCPU-hours."]}}